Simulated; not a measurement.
{"formula": "Sr3GeO5", "space_group": "P4/ncc", "property": "point defect", "of": {"defect": "interstitial O"}, "method": {"name": "r²SCAN supercell at one k-point, searched from several starting structures in PBEsol, corrected for its size, and set against HSE06's band edges", "program": "VASP 6.6.1, with our DFT code for the band edges and the permittivity, and pydefect 0.10.1 for the correction"}, "notes": ["Charges from +2 to −2 were calculated, in a supercell of 72 atoms whose images lie 10.0 Å apart. There, at one mean-value k-point, away from Γ, VASP relaxed 16 defect structures with PBEsol, and then, with r²SCAN, the best at each charge that the defect held. A relaxation stops, often at its first step in the second functional, once it is predicted to gain under 4 meV more in the first or 8 meV in the second, and that gain is counted. One that runs out of steps may have up to 50 meV left. The size correction (after Kumagai and Oba) uses a static permittivity of 11.0 to 14.0 by axis.", "Each charge's spin was chosen at a k-point that splits degenerate levels, and in PBEsol unless another came close there, so a higher one may be the true one. Only its likeliest places were calculated, so a lower one may have been missed. Only the nearest neighbours are listed, so longer bonds may be left out.", "The remaining notes are on the crystal's structure and ground state.", "The gap in r²SCAN is typically 20 to 30% too narrow, by our tests."], "caution": "Some of these results are doubtful; see the notes after them.", "values": {"stable_charges": null, "transition_levels": null, "formation_energy_with_fermi_level_at_valence_band_top_eV": null, "formation_energy_with_fermi_level_in_mid_gap_eV": null}, "structure": {"origin_choice": 2, "cell": {"a": 7.074, "c": 11.116}, "sites": [["Sr", "4c", 0.25, 0.25, 0.0114], ["Sr", "8f", 0.0558, 0.9442, 0.25], ["Ge", "4b", 0.75, 0.25, 0], ["O", "4c", 0.25, 0.25, 0.2921], ["O", "16g", 0.0755, 0.663, 0.4023]], "relaxed_in": "r²SCAN", "starting_structure": "a calculated one from the Alexandria database"}, "ground_state": {"method": "r²SCAN", "program": "our DFT code", "energy_above_hull_meV_per_atom": 6, "magnetic_order": "none"}, "notes_on_the_results": {"notes": ["The band edges are HSE06's, by our DFT code, 4.6 eV apart. Aligned by the mean electrostatic potential, HSE06's valence-band top lies 0.75 eV below r²SCAN's, and its conduction-band bottom 0.21 eV above r²SCAN's, whose gap is 3.67 eV with the supercell's settings. Unless it is said below, a deep level stays put while those edges move, so its depth changes by that edge's shift.", "The defect's levels aren't settled, since at a charge of +2 a run didn't finish or didn't settle.", "The study goes on without counting those runs of the defect, so none of the numbers below is settled. That leaves no calculated state at a charge of +2, though one there may be stable. It may lie far lower, so any formation energy below may be far too high, and any charge beyond those that were calculated is a guess. As the Fermi level rises through the gap, the defect's charge goes from +1 to 0, then −2. (+1/0) lies 0.82 eV above the valence-band top and 3.80 eV below the conduction-band bottom. (0/−2) lies 2.50 eV above the valence-band top and 2.13 eV below the conduction-band bottom. It takes more than one electron at once, but there the charge −1 lies 0.10 eV higher with its hole self-trapped (and its self-interaction taken out), so near that a negative U isn't shown.", "At a charge of −2, it has 1 Ge at 1.82 Å and 3 Sr at 2.28 to 2.48 Å, and one O atom has moved 0.8 Å away from it. At a charge of 0, it has 1 O at 1.52 Å. At a charge of +1, with one unpaired electron and 86% of the atoms' spin on two O, it has 1 O at 1.35 Å.", "Formation energy, not settled: 1.18 eV with the Fermi level in mid-gap (0.36 eV at the valence-band top and −3.07 eV at the conduction-band bottom), under the conditions of growth that favour the defect most, with a chemical potential, counted from the element at 0 K, of −1.10 eV for O, in equilibrium with O₂ gas at 1000 K and 1 bar. Under the conditions that favour it least, it costs 2.56 eV more. Where the energy is below zero, the defect would form until it had moved the Fermi level. These energies put the crystal 6 meV per atom above its competing phases of other formulas, which is within the functional's error, so it is taken as level with them, which narrows the chemical potentials' range or fixes them.", "At a charge of −1 the defect can capture an electron from the conduction-band bottom, which frees 2.22 eV. Its luminescence isn't settled, since its levels aren't, so these numbers are only for information. The atoms then move, by 4.1 amu^½ Å in mass-weighted distance, and give 1.61 eV to phonons, so the emission peaks at 0.61 eV. Of that relaxation, 0.42 eV is the correction for the cell's size, mostly for the ions' polarisation beyond it. The motion and its forces are only those within the cell. By the forces that set off that motion, the phonons' mean energy is 69 meV, and so the Huang–Rhys factor is 23. That makes the band 0.78 eV wide at half its height in the cold, and 0.84 eV at 300 K. The two states' parabolas cross 0.06 eV up, which is the classical barrier to capture without light. Any error in HSE06's gap passes into these energies. This capture is at the level (−1/−2), 2.40 eV above the valence-band top and 2.22 eV below the conduction-band bottom. That isn't among the levels above, since the state at a charge of −1 misses being stable by 0.10 eV where it comes nearest. In that state the hole traps itself. It is shared by two O, which close from 2.43 to 2.09 Å and hold 44% and 42% of its orbital.", "At a charge of +2 at least one starting structure didn't settle, or rearranged the whole cell, and is left out."], "on_the_method": {"known_error": "This sort of defect wasn't checked systematically, but donors' levels deeper than 0.1 eV were 0.4 eV from measured ones on average, and anion vacancies' 0.6 eV; formation energies were 0.5 eV off for Schottky and Frenkel pairs, nearly all in halides, and a like calculation of neutral oxygen vacancies was 0.8 eV off."}}, "run_times": {"this_property": ["Our DFT code, r²SCAN single point (36 atoms, 16 k-points): 12 s on 4 vCPUs (Intel Xeon).", "Our DFT code, HSE06 single point with band energies (36 atoms, 18 k-points, bands at 1 k-point): 2.5 min on 16 vCPUs (Intel Xeon).", "Our DFT code, r²SCAN single point with band energies (36 atoms, 32 k-points, bands at 4 k-points): 21 s on 4 vCPUs (Intel Xeon).", "Our DFT code, r²SCAN DFPT Γ-point phonons, permittivity and Born charges with their ground state (36 atoms, 16 k-points, further k-points of its own for the field's response): 1.8 min on 16 vCPUs (AMD EPYC).", "pydefect, finite-size charge corrections, 20 runs: 2 to 6 s each on 4 vCPUs, summing to 55 s.", "Its runs, timed or not, include those on the perfect crystal, and any on an element, but not those behind its hull of competing phases."]}}